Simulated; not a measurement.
{"formula": "Cu2ZnGeS4", "space_group": "I-4", "property": "band gap under pressure", "method": {"name": "r²SCAN, from cells of slightly less and more volume with the shape and atoms relaxed, at 0 K", "program": "dft", "known_error": "In our tests of r²SCAN on nine mostly stiff crystals without moments, the gap's dE/d ln V was on average 1.0 eV from the measured one and its dE/dP 7 meV per GPa, though a soft crystal's error per GPa can be many times that."}, "notes": ["The remaining notes are on the crystal's structure and ground state.", "r²SCAN puts Cu's and Ag's filled d levels too high, so such a compound's gap is typically 0.6 to 1.1 eV too narrow, and can close."], "values": {"gap_slope_with_pressure_meV_per_GPa": 53.5, "gap_slope_with_log_volume_eV": -4.44, "least_direct_gap_slope_with_log_volume_eV": -4.44, "hydrostatic_bulk_modulus_GPa": 83.0}, "structure": {"cell": {"a": 5.307, "c": 10.524}, "sites": [["Cu", "2a", 0, 0, 0], ["Cu", "2c", 0, 0.5, 0.25], ["Zn", "2b", 0, 0, 0.5], ["Ge", "2d", 0, 0.5, 0.75], ["S", "8g", 0.2423, 0.2501, 0.8729]], "relaxed_in": "r²SCAN", "starting_structure": "a calculated one from the Materials Cloud three-dimensional crystals database, as copied in the data set Massive Atomic Diversity"}, "ground_state": {"method": "r²SCAN", "program": "dft", "energy_above_hull_meV_per_atom": 0, "band_gap_eV": 1.02, "magnetic_order": "none"}, "notes_on_the_results": {"notes": ["With 2% less and more volume (steps of 0.02 in ln V), and the shape and atoms relaxed, the pressure changes by +1.74 and −1.58 GPa, which is a bulk modulus of 83.0 GPa. Each 1% of volume changes a by 0.34% and c by 0.31%.", "The r²SCAN gap changes by +89 meV when squeezed and by −88 meV when stretched, so dE/d ln V is −4.44 eV and dE/dP is 53.5 meV per GPa.", "The gap stays direct, so the least direct gap has nearly the same slope."]}, "run_times": {"this_property": ["r²SCAN relaxation in a fixed cell, 5 runs (8 atoms, 245 k-points): from 8 s (1 step) to 38 s (3 steps) on 16 vCPUs, summing to 1.7 min.", "r²SCAN single point with band energies, 3 runs (8 atoms, bands at 24 k-points): from 12 s (75 k-points) to 17 s (128 k-points) on 4 vCPUs (AMD EPYC), summing to 41 s.", "Together these used 30 vCPU-minutes."]}}